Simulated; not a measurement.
{"formula": "La3Ru2In3", "space_group": "C2/m", "property": "relaxed structure and formation energy", "method": {"name": "r²SCAN", "program": "dft", "known_error": "On alloys and other crystals with few anions or none in our tests, it missed measured formation enthalpies by 0.05 eV per atom and volumes by 1.5% on average. Its competing phases and elements may have used one too. Put on one zero, their energies agreed within 0.13 meV per atom in nine of ten, but about one magnetic run in fifty ended in another state."}, "notes": ["A learned potential took the relaxation's first steps, and DFT finished it. No distortion of lower symmetry was looked for, except any that an order of spins or orbitals brings, so the crystal may be unstable against one.", "The hull is built from a list of measured and predicted phases of these elements, in the same method. Most of those were relaxed by a learned potential and then loosely by DFT, which in a few left the potential's cell as it was.", "In our tests the cohesive energies of 22 transition metals missed by 0.4 eV per atom on average, and a compound carries its elements' errors in proportion.", "The states at the Fermi level are averaged over about 0.1 eV.", "A label such as La1 counts that element's sites, in the structure's order.", "The formation energy is relative to double hcp La, hcp Ru and tetragonal In.", "Our list of phases has no other structure of this formula, so none was compared."], "structure": {"cell": {"a": 16.627, "b": 4.94, "c": 5.072, "beta": 97.3}, "sites": [["La", "2a", 0, 0, 0], ["La", "4i", 0.1682, 0, 0.5644], ["Ru", "4i", 0.2074, 0, 0.0909], ["In", "2d", 0, 0.5, 0.5], ["In", "4i", 0.3641, 0, 0.9547]], "relaxed_in": "r²SCAN", "before_relaxation": {"source": "a calculated one, made by putting other elements into a structure from the Materials Project or the Crystallography Open Database and relaxing it with the learned potential PET-OMat", "space_group": "C2/m", "cell": {"a": 16.915, "b": 4.885, "c": 5.121, "beta": 97.58}, "sites": [["La", "2a", 0, 0, 0], ["La", "4i", 0.1695, 0, 0.5737], ["Ru", "4i", 0.2113, 0, 0.0878], ["In", "2d", 0, 0.5, 0.5], ["In", "4i", 0.3654, 0, 0.9429]]}}, "values": {"formation_energy_eV_per_atom": -0.547, "energy_above_hull_meV_per_atom": 0, "cohesive_energy_eV_per_atom": 4.49, "band_gap_eV": 0.0, "states_at_fermi_level_per_eV_per_atom": 0.5, "unenhanced_sommerfeld_coefficient_mJ_per_K2_per_mol_of_atoms": 1.17, "density_g_per_cm3": 7.74, "volume_Å3_per_atom": 25.83, "magnetic_order": "none", "dimensions_of_bonding": 3, "is_polar": false, "nearest_neighbours_Å": {"La–Ru": 2.57, "Ru–In": 2.74, "In–In": 3.34, "La–In": 3.34}, "neighbours": {"La1": "8 In (4 at 3.34 and 4 at 3.54 Å), 2 Ru at 3.42 Å and 4 La (2 at 3.74 and 2 at 3.78 Å)", "La2": "4 Ru (1 at 2.57, 1 at 2.67 and 2 at 3.54 Å, the nearest two 151° apart), 7 In at 3.56 to 3.71 Å and 4 La (1 at 3.74, 1 at 3.78 and 2 at 3.79 Å)", "Ru": "5 La (2 at 2.57 to 2.67 and 3 at 3.42 to 3.54 Å), 3 In (2 at 2.74 and 1 at 2.78 Å) and 2 Ru at 3.05 Å", "In1": "4 In (2 at 3.34 and 2 at 3.43 Å) and 8 La (4 at 3.54 and 4 at 3.71 Å) [cuboctahedron]", "In2": "3 Ru (2 at 2.74 and 1 at 2.78 Å), 7 La at 3.34 to 3.60 Å and 2 In at 3.34 and 3.43 Å"}, "lowest_mixture_of_other_formulas": [{"formula": "La8Ru3In7", "space_group": "Pmma", "share_of_atoms": 0.75, "formation_energy_eV_per_atom": -0.582, "structure_is_by_analogy": true}, {"formula": "LaRuIn2", "space_group": "Cmcm", "share_of_atoms": 0.167, "formation_energy_eV_per_atom": -0.518, "structure_is_from": "OQMD"}, {"formula": "Ru", "share_of_atoms": 0.083}], "energy_above_that_mixture_meV_per_atom": -24}, "notes_on_the_results": {"notes": ["The relaxed crystal is itself among the listed phases, one built by analogy with a form of Ce₃Ru₂In₃.", "No lower state came from starting with parallel or opposed spins."]}, "run_times": {"relaxation_and_ground_state": ["The learned potential PET-MAD, first guess at the structure, which DFT may not use (8 atoms): 14 s on 4 vCPUs (AMD EPYC).", "r²SCAN single point, 5 runs (8 atoms): from 15 s (192 k-points, light settings) to 18 s (196 k-points, light settings) on 4 vCPUs (AMD EPYC), summing to 84 s.", "r²SCAN single point, 9 runs: from 10 s (8 atoms, 196 k-points, spin-polarised, light settings) to 19 s (16 atoms, 96 k-points, spin-polarised, light settings) on 16 vCPUs (AMD EPYC), summing to 2.2 min.", "r²SCAN relaxation (8 atoms, 192 k-points, 9 steps): 26 s on 16 vCPUs (AMD EPYC).", "r²SCAN single point with band energies (8 atoms, 240 k-points, bands at 311 k-points): 14 s on 16 vCPUs (AMD EPYC).", "Together these used 52 vCPU-minutes."]}}